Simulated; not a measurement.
{"formula": "Ag2(NO3)Br", "space_group": "Pnma", "property": "relaxed structure and formation energy", "method": {"name": "r²SCAN", "program": "dft", "known_error": "On oxides and halides in our tests, it missed measured formation enthalpies by 0.07 eV per atom and volumes by 1% on average. Its competing phases and elements may have used one too. Put on one zero, their energies agreed within 0.13 meV per atom in nine of ten, but about one magnetic run in fifty ended in another state."}, "notes": ["A learned potential took the relaxation's first steps, and DFT finished it. No distortion of lower symmetry was looked for, except any that an order of spins or orbitals brings, so the crystal may be unstable against one.", "The hull is built from a list of measured and predicted phases of these elements, in the same method. Most of those were relaxed by a learned potential and then loosely by DFT, which in a few left the potential's cell as it was.", "In our tests the cohesive energies of 22 transition metals missed by 0.4 eV per atom on average, and a compound carries its elements' errors in proportion.", "A label such as Ag1 counts that element's sites, in the structure's order.", "The formation energy is relative to fcc Ag, N₂ molecules, solid Br₂ and O₂ molecules.", "Our list of phases has no other structure of this formula, so none was compared.", "r²SCAN puts Cu's and Ag's filled d levels too high, so such a compound's gap is typically 0.8 to 1.5 eV too narrow, and can close."], "values": {"formation_energy_eV_per_atom": -0.345, "energy_above_hull_meV_per_atom": 0, "cohesive_energy_eV_per_atom": 3.26, "band_gap_eV": 2.07, "gap_is_direct": false, "least_direct_gap_eV": 2.44, "density_g_per_cm3": 5.34, "volume_Å3_per_atom": 15.88, "magnetic_order": "none", "dimensions_of_bonding": 3, "is_polar": false, "nearest_neighbours_Å": {"N–O": 1.25, "Ag–O": 2.63, "Ag–Br": 2.67}, "neighbours": {"Ag1": "6 O (2 at 2.63, 2 at 2.68 and 2 at 2.96 Å) and 2 Br at 2.67 and 2.69 Å [distorted AgO₆Br₂ hexagonal bipyramid]", "Ag2": "4 O (2 at 2.63 and 2 at 2.64 Å) and 3 Br (2 at 2.85 and 1 at 2.92 Å)", "N": "3 O (1 at 1.25 and 2 at 1.26 Å)", "Br": "5 Ag at 2.67 to 2.92 Å", "O1": "1 N at 1.25 Å and 2 Ag at 2.63 Å", "O2": "1 N at 1.26 Å and 4 Ag at 2.63 to 2.96 Å"}, "shortest_distances_of_other_pairs_Å": {"Ag–N": 3.04, "Ag–Ag": 3.37}, "lowest_mixture_of_other_formulas": [{"formula": "AgNO3", "space_group": "Pbca", "share_of_atoms": 0.714, "formation_energy_eV_per_atom": -0.3, "structure_is_from": "the Materials Project"}, {"formula": "AgBr", "space_group": "Fm-3m", "share_of_atoms": 0.286, "formation_energy_eV_per_atom": -0.456, "structure_is_from": "the Materials Project"}], "energy_above_that_mixture_meV_per_atom": 0}, "measured": ["Measured at an unlisted temperature: a = 6.846 Å, b = 5.132 Å and c = 12.823 Å (Persson and Holmberg, Acta Crystallographica B, 1977; COD 2105360). The relaxed volume is 1.3% smaller. In the measured cell, the relaxed fractional coordinates put every atom within 0.12 Å of its measured place.", "Measured: density 5.2 g/cm³ (single crystal).", "Measured: volume 16.09 Å³/atom (diffraction)."], "structure": {"cell": {"a": 6.734, "b": 5.08, "c": 13.001}, "sites": [["Ag", "4c", 0.1399, 0.25, 0.2486], ["Ag", "4c", 0.2599, 0.25, 0.9733], ["N", "4c", 0.1456, 0.25, 0.6489], ["Br", "4c", 0.3885, 0.25, 0.4105], ["O", "4c", 0.2882, 0.25, 0.7102], ["O", "8d", 0.0719, 0.0363, 0.6178]], "relaxed_in": "r²SCAN", "before_relaxation": {"source": "a measured one from the Crystallography Open Database", "space_group": "Pnma", "cell": {"a": 6.846, "b": 5.132, "c": 12.823}, "sites": [["Ag", "4c", 0.1451, 0.25, 0.2436], ["Ag", "4c", 0.2496, 0.25, 0.9665], ["N", "4c", 0.1473, 0.25, 0.6492], ["Br", "4c", 0.3829, 0.25, 0.4104], ["O", "4c", 0.2873, 0.25, 0.7086], ["O", "8d", 0.0742, 0.0404, 0.6193]]}}, "notes_on_the_results": {"notes": ["Through its 2 Br and 6 O, Ag1 shares faces with 3 Ag, edges with 3 Ag and 2 N, and corners with 7 Ag and 2 N. Through its 3 Br and 4 O, Ag2 shares a face with 1 Ag, edges with 7 Ag and 1 N, and corners with 7 Ag and 2 N. Through its 3 O, N shares edges with 3 Ag, and corners with 4 Ag.", "No moments survive from a start with parallel spins.", "The band gap is indirect, from a point near k = (0, 0.43, 0) to a point near k = (0.43, 0, 0). The least direct gap lies at Γ. Here k is in the reciprocal axes of the conventional cell."]}, "run_times": {"relaxation_and_ground_state": ["r²SCAN single point (28 atoms, 24 k-points, spin-polarised): 32 s on 4 vCPUs (AMD EPYC).", "r²SCAN relaxation, 2 runs (28 atoms): 16 s (80 k-points, 2 steps) and 19 s (24 k-points, 10 steps) on 16 vCPUs (AMD EPYC).", "r²SCAN single point with band energies, 4 runs (28 atoms, 24 k-points): from 10 s (bands at 20 k-points) to 18 s (bands at 63 k-points) on 16 vCPUs (AMD EPYC), summing to 51 s.", "Together these used 25 vCPU-minutes."]}}